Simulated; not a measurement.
{"formula": "Ca5Au2N4", "space_group": "P4/ncc", "property": "relaxed structure and formation energy", "method": {"name": "r²SCAN", "program": "dft", "known_error": "On compounds other than oxides and halides in our tests, it missed measured formation enthalpies by 0.06 eV per atom and volumes by 1.6% on average. Its competing phases and elements may have used any of our builds. Put on one zero, their energies agreed within 0.13 meV per atom in nine of ten, but about one magnetic run in fifty ended in another state."}, "notes": ["A learned potential took the relaxation's first steps, and DFT finished it. No distortion of lower symmetry was looked for, except any that an order of spins or orbitals brings, so the crystal may be unstable against one.", "The values with spin–orbit coupling rest on a further run, with no atom moved. All the others leave it out.", "The hull is built from a list of measured and predicted phases of these elements, in the same method. Most of those were relaxed by a learned potential and then loosely by DFT, which in a few left the potential's cell as it was.", "In our tests the cohesive energies of 22 transition metals missed by 0.4 eV per atom on average, and a compound carries its elements' errors in proportion.", "A label such as Ca1 counts that element's sites, in the structure's order.", "The formation energy is relative to fcc Ca, fcc Au and N₂ molecules.", "Our list of phases has no other structure of this formula, so none was compared.", "The relaxed crystal is itself among the listed phases, one from the Materials Project."], "caution": "Some of these results are doubtful; see the notes after them.", "values": {"formation_energy_eV_per_atom": -0.825, "energy_above_hull_meV_per_atom": 20, "cohesive_energy_eV_per_atom": 4.14, "band_gap_eV": 0.54, "gap_is_direct": false, "least_direct_gap_eV": 0.56, "density_g_per_cm3": 5.23, "volume_Å3_per_atom": 18.76, "magnetic_order": "none", "formation_energy_with_spin_orbit_eV_per_atom": -0.83, "band_gap_with_spin_orbit_eV": 0.47, "least_direct_gap_with_spin_orbit_eV": 0.5, "dimensions_of_bonding": 3, "is_polar": false, "nearest_neighbours_Å": {"Au–N": 2.08, "Ca–N": 2.36}, "neighbours": {"Ca1": "4 N at 2.59 Å [CaN₄, all to one side, with angles of 88 and 158°]", "Ca2": "4 N at 2.36 to 2.56 Å [CaN₄, with angles of 92 to 165°]", "Au": "2 N at 2.08 Å (179° apart)", "N": "1 Au at 2.08 Å and 5 Ca at 2.36 to 2.59 Å"}, "shortest_distances_of_other_pairs_Å": {"Ca–Au": 3.06, "Ca–Ca": 3.24, "Au–Au": 3.55}, "lowest_mixture_of_other_formulas": [{"formula": "Ca2AuN", "space_group": "Cmcm", "share_of_atoms": 0.727, "formation_energy_eV_per_atom": -0.92, "structure_is_from": "the Materials Project"}, {"formula": "CaN2", "space_group": "I4/mmm", "share_of_atoms": 0.273, "formation_energy_eV_per_atom": -0.648, "structure_is_from": "the Materials Project"}], "energy_above_that_mixture_meV_per_atom": 20}, "structure": {"origin_choice": 2, "cell": {"a": 7.946, "c": 13.075}, "sites": [["Ca", "4c", 0.25, 0.25, 0.1325], ["Ca", "16g", 0.0767, 0.6338, 0.0855], ["Au", "8f", 0.092, 0.908, 0.25], ["N", "16g", 0.0505, 0.6382, 0.9045]], "relaxed_in": "r²SCAN", "before_relaxation": {"source": "a calculated one from the Materials Project", "space_group": "P4/ncc", "origin_choice": 2, "cell": {"a": 8.017, "c": 13.19}, "sites": [["Ca", "4c", 0.25, 0.25, 0.1315], ["Ca", "16g", 0.0774, 0.6328, 0.0852], ["Au", "8f", 0.0921, 0.9079, 0.25], ["N", "16g", 0.05, 0.6384, 0.905]]}}, "notes_on_the_results": {"notes": ["With a gap as narrow as this crystal's, r²SCAN can put the wrong valley lowest, as it does in Ge.", "Through its 4 N, Ca1 shares edges with 4 Ca, and corners with 8 Ca (Ca–N–Ca 106 to 168°). Through its 4 N, Ca2 shares edges with 5 Ca, and corners with 6 Ca (Ca–N–Ca 104 to 169°). That count leaves out Au.", "No moments survive from a start with parallel spins.", "The band gap is indirect, from Γ to a point near k = (0, 0, 0.41). At their nearest, the two edges' k-points lie 0.20 Å⁻¹ apart. The least direct gap lies at a point near k = (0, 0, 0.33). Here k is in the reciprocal axes of the conventional cell.", "At its size, the gap in r²SCAN is typically 20 to 40% too narrow, by our tests, and can be under half the real one."]}, "run_times": {"relaxation_and_ground_state": ["The learned potential PET-MAD, first guess at the structure, which DFT may not use (44 atoms): 10 s on 4 vCPUs (Intel Xeon).", "r²SCAN single point, 3 runs (44 atoms): from 21 s (75 k-points) to 32 s (64 k-points) on 16 vCPUs (Intel Xeon), summing to 76 s.", "r²SCAN single point (44 atoms, 16 k-points): 51 s on 4 vCPUs (Intel Xeon).", "r²SCAN relaxation (44 atoms, 36 k-points, 5 steps): 20 s on 16 vCPUs (AMD EPYC).", "r²SCAN single point with band energies, 3 runs (44 atoms, 36 k-points): from 13 s (bands at 5 k-points) to 21 s (bands at 21 k-points) on 16 vCPUs (AMD EPYC), summing to 55 s.", "r²SCAN+SOC single point with band energies, 2 runs (44 atoms, 16 k-points, bands at 12 k-points): 47 to 78 s each on 16 vCPUs.", "Together these used 78 vCPU-minutes."]}}